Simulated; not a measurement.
{"material": "amorphous SiO₂/largely crystalline HfO₂ with an oxide layer of 75% Te and 25% Sr", "family": "dipole layers between amorphous silica and largely crystalline hafnia", "design": {"dopant": "Sr", "codopant": "Te", "share": 75}, "added_cations_1e14_per_cm2": {"Sr": 1.81, "Te": 5.44}, "method": "Learned potentials made this structure. NEP89 quenched the two films, and PET-MAD relaxed them, and then, with every mass set to 25 u, melted the middle of the stack at 5000 K, held it at 3200 K for 4.5 ps, cooled it to 1400 K in 9 ps and then to 100 K, and relaxed it. r²SCAN at 500 eV (PAW, Γ point, dipole correction) then relaxed it for up to 12 steps, towards 0.12 eV/Å. Atoms tagged 0 stayed where the potentials put them, and those tagged 2 moved as one body. The undoped stacks' and crystalline oxides' values were calculated beforehand in the DFT code, with the same PAW files. A threshold shift is the vacuum step of a blank, which is the same stack with a layer of HfO₂, less this stack's.", "check_against_measurements": "This method missed its check: for six elements, differences between mean shifts were 0.32 V off, where 0.25 was allowed and predicting no change gives 0.44. That supports a large change's direction, and not its size. The other quantities are unchecked. Measured with Sr alone, in other stacks: the most negative of five caps of unknown dose (Kirsch et al., Applied Physics Letters, 2008), whose shifts were 0.25 to 0.6 V in size (Sivasubramani et al., VLSI Symposium 2007). No measured shift was compared for Te.", "limits": "There is no silicon channel, gate metal or fixed charge, and the layer was put at the interface by hand. The potentials have no explicit long-range electrostatics. PET-MAD's energies favour large dipoles more than r²SCAN's do, so it probably exaggerates differences between layers. The slab's free faces can set its gap. The melt's height is fixed by an assumed volume for each oxide, which the added thickness mostly repeats.", "note": "This is one small glass. Its step scatters from glass to glass by 0.6 to 1.2 V, depending on the layer, so only the mean of many is a prediction. A state's shares are as the DFT code divides it among the atoms, and another division would give other shares.", "zero_of_the_shifts": "The blank only adds HfO₂ to HfO₂, which should shift nothing, yet its vacuum step lies 0.26 ± 0.05 V from that of the stack with no layer, for an unknown cause. So the zero of these shifts is unsure by about that much, and those from the blank were mostly more negative than the measured ones.", "threshold_shift_of_all_cells_V": {"mean": -0.873, "standard_error": 0.079, "cells": 127, "mean_from_the_stack_with_no_layer": -0.61}, "r2SCAN": {"vacuum_step_hafnia_less_silica_eV": -1.679, "slab_gap_eV": 3.171, "highest_filled_state_shares": {"O": 0.79, "Si": 0.01, "Hf": 0.02, "Te": 0.17, "Sr": 0.0}, "lowest_empty_state_shares": {"O": 0.44, "Si": 0.01, "Hf": 0.03, "Te": 0.51, "Sr": 0.01}, "threshold_shift_V": 0.251, "largest_force_left_eV_per_angstrom": 0.409, "dopants": {"Sr": {"effective_coordination_number": 6.47, "oxygen_bond_angstrom": 2.645, "share_of_its_oxygens_on_Si": 0.33, "share_of_its_oxygens_on_Hf": 0.53}, "Te": {"effective_coordination_number": 3.18, "oxygen_bond_angstrom": 1.927, "share_of_its_oxygens_on_Si": 0.21, "share_of_its_oxygens_on_Hf": 0.63}}, "Si_O_Si_bridges": 44, "oxygens_on_one_Si": 8, "O_O_bonds": 0}, "structure_from_the_learned_potentials": {"cell_angstrom": [10.5, 10.5, 30.0], "elements": "O Si Si Si O O O Si O O O Si Si O Si O Si Si Si O Si O O Si O O O Si Si O O O O O Si O O Si O O Si O O O O Si O O Si O O O O Si O Si O O O Si Si O O Si O O O O O O O O O O O O O O O Hf O O O Hf O O O Hf O O Hf O Hf O O O O Hf O O O Hf O O Hf O O Hf Hf Hf O O O Hf O Hf O O O O O Hf Hf Hf Hf O O O Hf Hf O O Hf O O O Hf Hf Hf O Hf O O O O O O O Te Sr O O O O Te Te Sr O O Te Te O O O O Te", "tags": "0011110000011011100100011010011000111010011111001101010011111000110111101221211111121212122121112112222112212112212122121212211112221222112122211111111111111111111111", "positions_angstrom": [[3.377, 3.662, 5.995], [4.443, 4.417, 6.979], [7.335, 6.746, 9.05], [3.322, 1.547, 13.574], [8.432, 9.837, 13.644], [0.541, 5.756, 11.611], [4.053, 10.207, 8.444], [3.452, 9.07, 7.441], [10.32, 10.194, 5.808], [0.429, 7.787, 7.092], [9.6, 4.135, 7.306], [5.829, 8.785, 11.72], [5.175, 0.051, 9.529], [0.727, 4.237, 5.351], [5.298, 5.385, 14.025], [4.616, 2.043, 12.73], [0.951, 7.308, 11.438], [1.226, 7.245, 8.44], [0.24, 4.218, 8.425], [3.939, 5.763, 13.199], [5.361, 7.169, 6.923], [0.87, 9.965, 8.263], [9.397, 2.346, 5.318], [7.868, 9.44, 9.62], [0.787, 1.271, 10.13], [4.699, 8.564, 6.537], [7.03, 1.878, 11.927], [9.644, 3.925, 5.719], [10.428, 0.563, 8.938], [2.489, 7.531, 11.898], [6.64, 10.203, 8.893], [4.219, 6.012, 6.856], [7.773, 5.666, 7.951], [6.551, 6.678, 5.931], [1.568, 2.142, 11.258], [5.229, 3.816, 10.911], [10.123, 3.907, 9.86], [0.819, 9.331, 6.763], [4.926, 4.103, 14.97], [2.749, 7.837, 8.278], [1.814, 3.294, 6.198], [8.333, 8.038, 8.943], [2.201, 1.155, 12.416], [2.665, 2.555, 14.637], [6.425, 4.893, 12.947], [3.774, 6.54, 11.785], [6.019, 4.172, 6.586], [0.948, 5.666, 8.536], [5.616, 2.306, 11.406], [5.108, 1.569, 10.016], [9.992, 1.498, 7.685], [9.152, 10.415, 9.69], [1.41, 1.772, 5.787], [3.87, 4.084, 10.087], [2.364, 9.515, 6.312], [7.235, 5.285, 6.441], [5.174, 7.305, 11.541], [2.68, 3.066, 10.551], [0.72, 7.781, 9.91], [10.234, 4.363, 11.425], [7.595, 5.654, 12.095], [4.112, 3.984, 8.504], [5.928, 7.349, 8.451], [10.37, 1.303, 6.104], [7.339, 6.047, 10.509], [0.527, 3.102, 12.081], [1.483, 3.366, 7.796], [7.313, 8.978, 11.064], [4.828, 9.718, 10.872], [8.791, 4.546, 12.076], [3.432, 5.586, 10.518], [8.346, 4.826, 5.325], [9.143, 4.78, 17.383], [3.378, 5.346, 22.865], [10.377, 0.094, 22.862], [10.385, 9.596, 19.014], [6.876, 7.873, 22.675], [6.893, 6.599, 19.098], [1.374, 0.253, 17.149], [3.419, 8.203, 20.521], [3.572, 6.884, 18.984], [3.386, 1.604, 19.037], [5.148, 9.279, 20.749], [10.378, 3.872, 24.25], [1.644, 9.294, 20.742], [8.626, 2.578, 24.622], [8.616, 1.432, 20.965], [1.627, 1.208, 23.144], [6.891, 1.464, 18.987], [5.126, 7.83, 24.63], [3.378, 3.87, 24.247], [6.838, 9.456, 18.901], [5.129, 1.207, 23.144], [3.392, 9.567, 18.941], [1.616, 6.702, 20.811], [8.579, 9.27, 20.702], [3.376, 2.619, 22.661], [8.554, 0.151, 19.12], [5.16, 1.453, 20.975], [1.631, 5.018, 24.681], [3.377, 0.092, 22.859], [8.627, 6.464, 23.162], [1.626, 2.578, 24.615], [8.545, 3.983, 20.702], [5.099, 5.511, 19.266], [8.628, 10.274, 24.678], [10.378, 5.348, 22.869], [6.858, 8.107, 20.518], [10.376, 9.127, 24.257], [1.689, 0.246, 19.105], [8.875, 8.133, 15.727], [5.127, 2.576, 24.616], [10.37, 2.623, 22.663], [8.732, 5.525, 19.367], [5.128, 5.017, 24.68], [10.346, 8.217, 20.541], [10.368, 7.874, 22.676], [8.625, 7.831, 24.637], [0.434, 10.065, 14.749], [6.876, 2.621, 22.662], [7.016, 4.119, 18.67], [8.627, 1.211, 23.147], [6.908, 2.782, 20.478], [5.13, 6.459, 23.158], [6.879, 3.87, 24.25], [10.169, 6.939, 18.981], [5.123, 6.743, 21.038], [5.25, 3.962, 20.579], [5.159, 0.202, 19.197], [3.377, 9.126, 24.254], [6.879, 5.346, 22.867], [1.628, 10.273, 24.675], [10.246, 2.748, 20.572], [5.126, 10.273, 24.676], [1.625, 7.831, 24.629], [8.629, 5.019, 24.682], [7.288, 8.082, 14.464], [3.505, 2.766, 20.591], [6.878, 9.125, 24.256], [6.17, 9.371, 15.72], [1.628, 6.46, 23.158], [6.878, 0.093, 22.862], [3.375, 7.871, 22.673], [8.638, 6.748, 21.053], [5.936, 6.606, 14.874], [1.601, 1.758, 20.937], [4.842, 0.529, 17.134], [2.021, 4.002, 16.817], [7.42, 4.295, 16.737], [0.111, 2.361, 16.538], [4.023, 0.302, 14.435], [7.941, 2.665, 16.019], [9.028, 0.074, 16.996], [0.256, 4.503, 19.698], [4.347, 9.665, 15.986], [10.291, 9.233, 16.541], [6.73, 1.152, 14.156], [7.966, 6.958, 12.95], [5.962, 9.146, 13.253], [1.662, 5.73, 19.048], [10.149, 10.006, 13.004], [10.253, 1.679, 18.926], [4.608, 4.693, 17.52], [0.036, 8.211, 12.47], [2.923, 4.511, 19.836], [3.708, 3.332, 16.38]]}, "structure_after_r2SCAN": {"cell_angstrom": [10.5, 10.5, 30.0], "elements": "O Si Si Si O O O Si O O O Si Si O Si O Si Si Si O Si O O Si O O O Si Si O O O O O Si O O Si O O Si O O O O Si O O Si O O O O Si O Si O O O Si Si O O Si O O O O O O O O O O O O O O O Hf O O O Hf O O O Hf O O Hf O Hf O O O O Hf O O O Hf O O Hf O O Hf Hf Hf O O O Hf O Hf O O O O O Hf Hf Hf Hf O O O Hf Hf O O Hf O O O Hf Hf Hf O Hf O O O O O O O Te Sr O O O O Te Te Sr O O Te Te O O O O Te", "tags": "0011110000011011100100011010011000111010011111001101010011111000110111101221211111121212122121112112222112212112212122121212211112221222112122211111111111111111111111", "positions_angstrom": [[3.377, 3.662, 5.995], [4.443, 4.417, 6.979], [7.352, 6.769, 9.022], [3.314, 1.465, 13.486], [8.42, 9.851, 13.66], [0.617, 5.755, 11.604], [4.053, 10.207, 8.444], [3.452, 9.07, 7.441], [10.32, 10.194, 5.808], [0.429, 7.787, 7.092], [9.6, 4.135, 7.306], [5.852, 8.802, 11.688], [5.193, 0.078, 9.496], [0.727, 4.237, 5.351], [5.343, 5.354, 13.903], [4.59, 1.985, 12.634], [0.964, 7.322, 11.417], [1.226, 7.245, 8.44], [0.24, 4.218, 8.425], [3.964, 5.801, 13.152], [5.361, 7.169, 6.923], [0.87, 9.965, 8.263], [9.397, 2.346, 5.318], [7.874, 9.45, 9.582], [0.774, 1.29, 10.111], [4.699, 8.564, 6.537], [7.029, 1.888, 11.912], [9.644, 3.925, 5.719], [10.428, 0.563, 8.938], [2.497, 7.57, 11.875], [6.647, 10.206, 8.854], [4.219, 6.012, 6.856], [7.773, 5.666, 7.951], [6.551, 6.678, 5.931], [1.572, 2.146, 11.228], [5.213, 3.822, 10.904], [10.125, 3.92, 9.864], [0.819, 9.331, 6.763], [5.011, 3.978, 14.719], [2.749, 7.837, 8.278], [1.814, 3.294, 6.198], [8.34, 8.063, 8.884], [2.176, 1.105, 12.335], [2.667, 2.485, 14.549], [6.457, 4.919, 12.811], [3.779, 6.577, 11.742], [6.019, 4.172, 6.586], [0.948, 5.666, 8.536], [5.622, 2.307, 11.362], [5.15, 1.604, 9.943], [9.992, 1.498, 7.685], [9.157, 10.418, 9.698], [1.41, 1.772, 5.787], [3.862, 4.1, 10.08], [2.364, 9.515, 6.312], [7.235, 5.285, 6.441], [5.176, 7.34, 11.472], [2.665, 3.09, 10.529], [0.706, 7.79, 9.897], [10.276, 4.383, 11.419], [7.653, 5.71, 12.06], [4.112, 3.984, 8.504], [5.928, 7.349, 8.451], [10.37, 1.303, 6.104], [7.408, 6.097, 10.484], [0.543, 3.106, 12.077], [1.483, 3.366, 7.796], [7.341, 8.986, 11.034], [4.876, 9.778, 10.865], [8.857, 4.613, 12.098], [3.426, 5.608, 10.493], [8.346, 4.826, 5.325], [9.553, 4.89, 16.873], [3.871, 5.51, 22.393], [10.87, 0.259, 22.39], [10.868, 9.742, 18.563], [7.37, 8.038, 22.203], [7.376, 6.779, 18.618], [2.091, 0.399, 16.736], [3.91, 8.333, 20.037], [4.082, 7.008, 18.511], [3.875, 1.748, 18.635], [5.622, 9.436, 20.28], [10.871, 4.036, 23.779], [2.158, 9.445, 20.264], [9.119, 2.742, 24.15], [9.123, 1.612, 20.497], [2.12, 1.373, 22.672], [7.382, 1.636, 18.531], [5.62, 7.995, 24.158], [3.871, 4.035, 23.775], [7.352, 9.627, 18.481], [5.622, 1.372, 22.673], [3.908, 9.694, 18.44], [2.073, 6.863, 20.303], [9.08, 9.426, 20.281], [3.869, 2.784, 22.189], [9.051, 0.312, 18.732], [5.668, 1.623, 20.514], [2.124, 5.183, 24.209], [3.87, 0.257, 22.387], [9.12, 6.628, 22.69], [2.12, 2.742, 24.143], [9.03, 4.143, 20.206], [5.619, 5.667, 18.808], [9.121, 10.439, 24.206], [10.871, 5.512, 22.397], [7.353, 8.268, 20.056], [10.87, 9.292, 23.785], [2.153, 0.423, 18.68], [8.96, 8.085, 15.665], [5.62, 2.741, 24.145], [10.863, 2.788, 22.192], [9.202, 5.688, 18.858], [5.621, 5.182, 24.208], [10.844, 8.341, 20.057], [10.862, 8.039, 22.204], [9.118, 7.996, 24.165], [0.49, 10.106, 14.409], [7.369, 2.786, 22.19], [7.445, 4.291, 18.208], [9.12, 1.375, 22.675], [7.388, 2.96, 20.015], [5.623, 6.624, 22.686], [7.372, 4.035, 23.778], [10.586, 7.128, 18.454], [5.619, 6.896, 20.568], [5.73, 4.142, 20.145], [5.677, 0.369, 18.741], [3.871, 9.291, 23.782], [7.372, 5.511, 22.395], [2.122, 10.438, 24.204], [10.743, 2.924, 20.09], [5.619, 10.437, 24.204], [2.118, 7.996, 24.157], [9.122, 5.184, 24.21], [7.215, 8.072, 14.488], [4.004, 2.942, 20.152], [7.371, 9.29, 23.784], [5.993, 9.084, 15.743], [2.121, 6.625, 22.687], [7.371, 0.257, 22.39], [3.868, 8.035, 22.201], [9.131, 6.892, 20.572], [5.98, 6.504, 14.827], [2.085, 1.933, 20.489], [5.23, 0.691, 16.69], [2.315, 4.129, 16.696], [7.862, 4.326, 16.271], [0.587, 2.298, 15.954], [3.984, 0.198, 14.292], [8.35, 2.656, 15.68], [9.435, 0.146, 16.621], [0.694, 4.692, 19.194], [4.234, 9.748, 15.993], [10.447, 9.144, 16.143], [6.675, 1.135, 14.142], [7.968, 7.003, 12.948], [5.985, 9.131, 13.228], [2.145, 5.828, 18.536], [10.015, 10.022, 12.771], [10.791, 1.812, 18.466], [4.965, 4.652, 17.226], [0.012, 8.221, 12.416], [3.319, 4.658, 19.459], [3.941, 3.316, 16.238]]}, "run_times": ["melt and quench of 2 cells with the learned potential PET-MAD, 64 runs (166 atoms): 2,461 to 4,590 s each on 4 vCPUs (AMD EPYC, Intel Xeon).", "r²SCAN relaxation, 128 runs (166 atoms): 135 to 1,340 s each on 16 vCPUs (AMD EPYC, Intel Xeon).", "HSE06 single point, 3 runs (166 atoms): 553 to 999 s each on 16 vCPUs (AMD EPYC, Intel Xeon)."]}